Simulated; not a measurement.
{"formula": "BaTe4O9", "space_group": "C2/c", "property": "the electronic and static permittivities, Born charges and optical vibrations at Γ", "method": {"name": "the dielectric response, starting from the crystal as relaxed in BLYP", "program": "our DFT code", "run_in": "BLYP", "as_run": ["Our DFT code calculated the response to a field and the vibrations at Γ by perturbation theory in BLYP, for the relaxed crystal."], "by_quantity": ["birefringence: BLYP, of the electrons alone, at long wavelengths; in size", "refractive index: BLYP, of the electrons alone, at long wavelengths"], "in_general": "Perturbation theory gives the electronic permittivity and, except in most magnets, the Born charges. Where it can't take the ground state's functional, another stands in. Harmonic vibrations give the ions' part. Against measurements, r²SCAN's electronic permittivity was typically 5% off (HSE06's 2%), at worst 31% high or 66% low, and the top frequency 3%. Across 120 crystals, r²SCAN's static permittivity was typically 4% off below 20, and 21% above. Our DFT code gives the electrons' response and force constants. A repeat uses VASP. Our own scripts take slopes where runs give only forces or Berry phases, impose symmetry and sum rules, find the modes, and apply Gonze and Lee's formulas."}, "notes": ["Our DFT code calculated the response to a field and the vibrations at Γ by perturbation theory in BLYP, for the relaxed crystal."], "caution": "Some of these results are doubtful; see the notes after them.", "structure": {"cell": {"a": 21.026, "b": 4.684, "c": 23.912, "beta": 112.17}, "sites": [["Ba", "8f", 0.2073, 0.2061, 0.1572], ["Te", "8f", 0.0493, 0.3259, 0.6563], ["Te", "8f", 0.0812, 0.3749, 0.5055], ["Te", "8f", 0.1218, 0.1647, 0.2832], ["Te", "8f", 0.1953, 0.0328, 0.4503], ["O", "8f", 0.0029, 0.5247, 0.0568], ["O", "8f", 0.0669, 0.2842, 0.1834], ["O", "8f", 0.0987, 0.2169, 0.7487], ["O", "8f", 0.1165, 0.283, 0.4354], ["O", "8f", 0.1287, 0.2731, 0.6395], ["O", "8f", 0.1311, 0.2911, 0.0323], ["O", "8f", 0.172, 0.0598, 0.8628], ["O", "8f", 0.2064, 0.2239, 0.2756], ["O", "8f", 0.2396, 0.1823, 0.551]], "relaxed_in": "BLYP", "starting_structure": "a measured one from the Crystallography Open Database"}, "values": {"electronic_permittivity": 4.08, "static_permittivity": 20.8, "refractive_index": 2.019, "birefringence": 0.245, "lowest_optical_vibration_at_Γ_in_cm⁻¹": 18, "highest_vibration_at_Γ_without_the_longitudinal_shift_in_cm⁻¹": 731, "highest_vibration_at_Γ_with_the_longitudinal_shift_in_cm⁻¹": 732}, "notes_on_the_results": {"notes": ["Electronic permittivity ε∞, with the ions held: 3.73 along b, and from 3.75 to 4.74 in the plane of a and c, with a mean of 4.08. Well below the gap and above the vibrations, the mean gives a refractive index of 2.019, and the birefringence is 0.245.", "Born charges in e, as means over directions, with their range over an element's sites: Ba +2.77, Te +3.92 to +4.06, O −2.59 to −1.65.", "Static permittivity, with the ions free and the cell held: 10.3 along b, and from 12.8 to 39.5 in the plane of a and c, with a mean of 20.8. Of the 16.8 that the ions add to the mean, 2.74 comes from the vibration at 220 cm⁻¹ (kinetic energy 81% O and 19% Te), 2.44 from that at 88 cm⁻¹ (63% Te, 27% O and 11% Ba) and 2.30 from that at 57 cm⁻¹ (43% Te, 34% Ba and 23% O). The lowest vibration that adds 0.1 or more is at 31 cm⁻¹ (73% Te and 19% O), and adds 0.28. The polar vibrations' mean frequency, weighted by what each adds and taken over inverse squares, is 87 cm⁻¹.", "Optical vibrations at Γ, without the longitudinal shift, run from 18 to 731 cm⁻¹, and number 165. The lowest one's kinetic energy is 73% Te and 19% O, and the highest one's 89% O and 11% Te. With the field that a long polar wave brings, the highest frequency in any direction is 732 cm⁻¹.", "The lowest frequency is too near zero to tell whether the crystal would distort, since for such a vibration a real one under 20 cm⁻¹ can't be told from an imaginary one."], "on_the_method": {"caveats": ["The lowest frequency is too near zero to tell whether the crystal would distort, since for such a vibration a real one under 20 cm⁻¹ can't be told from an imaginary one."]}}, "run_times": {"this_calculation": ["Our DFT code, BLYP DFPT Γ-point phonons, permittivity and Born charges with their ground state (56 atoms, 12 k-points, further k-points of its own for the field's response): 8.8 min on 16 vCPUs (AMD EPYC)."]}}